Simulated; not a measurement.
{"formula": "SrAu2Ge2", "space_group": "I4/mmm", "property": "orbital make-up of the electronic states", "method": {"name": "r²SCAN, with Löwdin's projections of the states", "program": "our DFT code", "known_error": "In our tests on 61 crystals, our DFT code and VASP agreed within 0.05 eV on a centre and 1 point on a share nine times in ten, but another choice of orbitals often changes a share by 10 to 60% of itself, and typically moves a centre by 0.1 eV, or by 0.3 for an early metal's d and 0.7 for a metal's p."}, "notes": ["Our DFT code projects the states on free atoms' orbitals, made orthogonal by Löwdin's method, and our own script averages over energy, so counts and shares are approximate.", "A shell's centre is the mean energy of the middle 80% of its filled states, over all its element's atoms, and its marks are the means around their 10% and 90% points. Its count includes its share of the bonds, so a formally empty shell has one too.", "Energies are from the Fermi level, and states are counted down to −12 eV, or −17 for Ge 4s and Ge 4p. A shell may have gaps between its marks, so its centre is a mean and needn't be a level. Weight in a distant band can pull a mark far out, and the centre too.", "Densities of states are of both spins, and are converged to about 5%, except beside narrow peaks and in dips. Those at the Fermi level are averaged over about 0.1 eV, so beside a steep edge they take in its tail.", "The rest of the states lies in shells that aren't named, such as most elements' outer s, or in no orbital, as between the atoms. Most metals' empty p shells aren't projected on, so their neighbours' counts and shares take in part of that weight.", "The empty d shell of Sr is projected on for the shares, and not for the counts.", "The d shell of Sr is wide enough to take in part of the neighbours' states, so its weight at the Fermi level can be too high.", "These states are calculated without spin–orbit coupling, which would split Au 5d."], "values": {"filled_shells": {"Au 5d": {"electrons_per_atom": 9.7, "centre_eV": -4.99, "lower_mark_eV": -6.2, "upper_mark_eV": -3.3}, "Ge 4s": {"electrons_per_atom": 1.6, "centre_eV": -8.77, "lower_mark_eV": -10.9, "upper_mark_eV": -2.2}, "Ge 4p": {"electrons_per_atom": 3.3, "centre_eV": -3.38, "lower_mark_eV": -6.9, "upper_mark_eV": -0.6}}, "states_at_the_fermi_level_per_eV_per_atom": 0.3, "mean_states_per_eV_per_atom_in_ranges_from_the_fermi_level": {"−1.5 to 0 eV": 0.42, "−0.3 to 0 eV": 0.31, "0 to 0.3 eV": 0.3, "0 to 1.5 eV": 0.26}, "shares_at_the_fermi_level_percent": {"Ge 4p": 48, "Sr 4d": 19, "Au 5d": 14, "Ge 4s": 6, "the rest": 14}, "states_at_the_fermi_level_per_eV_per_atom_of_its_element": {"Sr 4d": 0.28, "Au 5d": 0.1, "Ge 4s": 0.046, "Ge 4p": 0.36}}, "structure": {"cell": {"a": 4.549, "c": 10.364}, "sites": [["Sr", "2a", 0, 0, 0], ["Au", "4d", 0, 0.5, 0.25], ["Ge", "4e", 0, 0, 0.3789]], "relaxed_in": "r²SCAN", "starting_structure": "a measured one from the Crystallography Open Database"}, "ground_state": {"method": "r²SCAN", "program": "our DFT code", "energy_above_hull_meV_per_atom": 0, "magnetic_order": "none"}, "notes_on_the_results": {"notes": ["Within 1.5 eV of the Fermi level the density of states, per eV and atom and averaged over about 0.1 eV, is highest (0.51) at −1.00 eV. It stays above half of that from −2.73 to +0.78 eV. Within 1.5 eV of the Fermi level it is lowest (0.19) at the upper end of that range."]}, "run_times": {"this_property": ["Our DFT code, r²SCAN single point with density of states, 2 runs (5 atoms, 9×9×9 k-mesh, 16×16×16 k-mesh for the density of states): 23 to 34 s each on 4 vCPUs (AMD EPYC).", "Of these, the runs added for the analysis of the shells (methods run: r²SCAN) used 92 vCPU-seconds.", "Of these, the runs added for the analysis of the Fermi level (methods run: r²SCAN) used 2.3 vCPU-minutes.", "A calculation may also rest on runs that weren't added for it."]}}